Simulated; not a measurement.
{"formula": "InF3", "space_group": "R-3c", "property": "a structure, formation energy and energy above competing phases from up to four learned potentials", "method": {"name": "a look by learned potentials, starting from the crystal as relaxed in r²SCAN", "program": "UPET 0.3.1; MACE 0.3.16; ASE 3.30", "run_in": "the learned potential PET-MAD", "as_run": ["Learned potentials relaxed the crystal again, with its symmetry kept, so the structure and all values here come from their relaxations and not from DFT's. They give no moments and no gap. This is PET-MAD's structure."], "in_general": "Up to four learned potentials, and not DFT, relax the crystal, its elements and its likeliest competing phases: PET-MAD 1.6 and PET-OMATPES, which learned r²SCAN, and PET-OMat and MACE-MPA-0, which learned PBE. The first that suits it gives the values. None has dispersion or tells magnetic orders apart. For nine in ten dense, nonmagnetic crystals, volume was within 1% of r²SCAN's, and energy above competing phases within 25 meV per atom. ASE relaxes each structure, and our own scripts compare their energies. A gas is taken as a solid, with a fixed correction to r²SCAN's gas in the potentials that learned that functional."}, "notes": ["potential | learned from | space group | volume (Å³ per atom) | formation energy (eV per atom) | height above the lowest mixture (meV per atom) | height above the formula's lowest other listed structure (meV per atom)", "Fixed settings of the potentials' relaxations of a crystal and its competing phases, unless a run says otherwise: BFGS moves the atoms and the cell together, in steps of up to 0.15 Å, until the forces are under 0.003 eV/Å or ten energies in a row lie within 0.04 meV per atom. It stops after 300 steps, or fewer in a cell of over 20 atoms, and has then settled only if its energy moved by under 2 meV per atom in the last fifth of those steps."], "values": {"volume_in_a_learned_potential_at_its_own_relaxed_structure_in_Å³_per_atom": 14.47, "formation_energy_in_a_learned_potential_at_its_own_relaxed_structures_in_eV_per_atom": -2.813, "energy_above_competing_phases_in_a_learned_potential_at_its_own_relaxed_structures_in_meV_per_atom": -918}, "structure": {"cell": {"a": 5.296, "c": 14.602}, "sites": [["In", "6b", 0, 0, 0], ["F", "18e", 0.3671, 0, 0.25]], "relaxed_in": "r²SCAN", "starting_structure": "a measured one from the Crystallography Open Database"}, "notes_on_the_results": {"notes": ["Learned potentials relaxed the crystal again, with its symmetry kept, so the structure and all values here come from their relaxations and not from DFT's. They give no moments and no gap. This is PET-MAD's structure.", "Relaxed InF₃: space group R-3c, 8 atoms in the primitive cell, 14.47 Å³ per atom, 4.93 g/cm³", "{\"group\": \"R-3c\", \"cell\": {\"a\": 5.22, \"c\": 14.718}, \"sites\": [[\"In\", \"6b\", 0, 0, 0], [\"F\", \"18e\", 0.3582, 0, 0.25]]}", "Neighbours: In has 6 F at 2.08 Å [InF₆ octahedron]. F has 2 In at 2.08 Å (138° apart). The shortest In–In distance is 3.89 Å.", "PET-MAD | r²SCAN | R-3c | 14.47 | −2.813 | −918 | −19", "PET-OMATPES | r²SCAN | R-3c | 14.49 | −2.787 | −912 | −10", "PET-OMat | PBE | R-3c | 16.18 | −2.494 | −803 | −8", "MACE-MPA-0 | PBE | R-3c | 16.28 | −2.487 | −812 | −8", "Each potential's energies are on its own scale. It relaxed the elements too, and the listed phases that were likeliest to compete: one compound of another formula and 2 other structures of this formula. In PET-MAD the energy above these competing phases is −918 meV per atom, which is the height above the mixture.", "In PET-MAD and PET-OMATPES, the lowest mixture is 75% InF₂ (from Alexandria, space group C2/c) and 25% elemental F (based on a solid in space group Cmce, relaxed from C2/c), by atoms. In PET-OMat, it is 75% InF₂ (from Alexandria, space group C2/c) and 25% elemental F (based on a solid in space group C2/m, relaxed from C2/c), by atoms. In MACE-MPA-0, it is 75% InF₂ (from Alexandria, space group C2/c) and 25% elemental F (based on a solid in space group C2/c), by atoms. In PET-MAD, PET-OMat and MACE-MPA-0, the formula's lowest other listed structure is InF₃ (structure by analogy, space group Cmcm). In PET-OMATPES, it is InF₃ (structure by analogy, space group Pnma).", "In PET-OMat and MACE-MPA-0, which learned PBE, the volume is at least 11% larger than in PET-MAD and PET-OMATPES, which learned r²SCAN, where about 2% is usual.", "Relaxing the crystal took 14 steps in PET-MAD, 4 steps in PET-OMATPES (from PET-MAD's result), 15 steps in PET-OMat and 15 steps in MACE-MPA-0."]}, "run_times": {"this_calculation": ["The learned potentials MACE-MPA-0, PET-MAD, PET-OMat and PET-OMATPES, relaxation in each, 9 runs: from 23 s (8 atoms) to 50 s (24 atoms) on 4 vCPUs (AMD EPYC), summing to 5.4 min."]}}